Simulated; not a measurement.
{"material": "amorphous Ge₃₇Te₅₅Se₈", "family": "selector and phase-change alloys", "design": {"base": "Te", "second": "Ge", "second_percent": 37, "third": "Se", "third_percent": 8, "fourth": null, "fourth_percent": 0}, "nominal_atomic_percent": {"Ge": 37.0, "Se": 8.0, "Te": 55.0}, "method": "One cell of this glass, which learned potentials quenched from the melt and DFT then relaxed. One cell's values scatter about the glass's. The melts were cooled under a load, which was chosen to bring six trial glasses near their measured densities. So fast a quench leaves more disorder than a real glass has, and the composition may really crystallise or unmix. The cells were relaxed in r²SCAN+rVV10 at one k-point, without spin, first by VASP and then more tightly by our DFT code, which moved this cell's atoms by up to 0.58 Å. The density, the neighbours, the spectrum and HSE06's levels are our DFT code's, of the cells as it left them. The moduli, the formation energy and any dielectric constant are VASP's, of the cells as VASP had left them. A cell counts as relaxed if no force is over 0.15 eV/Å. A learned potential proposes how the ions follow a strain or a field, and directions in which it slides are pinned. That can leave one cell's modulus a fifth too high. The moduli are Voigt's averages, an upper bound. Neighbours are counted within 0.4 Å of the sum of their covalent radii but not across four-membered rings, and their means are over the atoms. The mean bond length averages each kind of bond's median. The formation energy is from the elements' crystals and molecules, whose runs had their own cutoff and k-meshes, with no correction. The electrons' responses are plain r²SCAN's. The spectrum is our DFT code's, of independent electrons on a 2×2×2 mesh, with the empty bands raised by HSE06's shift. Tauc's line is fitted where α is 100,000 to 400,000 per cm. The index is at 1550 nm, from that spectrum alone. The index leaves out the defects' absorption, below the Tauc gap or under 0.25 eV in r²SCAN. A nearly gapless cell's index can be a fifth from the others'. The gap between a cell's HSE06 levels is left out where its gap at Γ in r²SCAN+rVV10 is under 0.25 eV, as such a cell may have a lower state with spin.", "check_against_measurements": {"summary": "Against measurements on chalcogenide films and glasses, this method's mean error, and its root-mean-square error in a change, were: density 3% low and 4% (32 cases, and 1 with no value); Young's modulus 14% low and 20% (32 cases); index 7% high and 11% (18 cases); dielectric constant κ 4% high and 24% (8 cases, and 2 with no value); Tauc gap 22% low and 29% (27 cases). Over amorphous materials of all sorts, they were 1% high and 2% for 50 bond lengths, and 1% high and 13% for 53 coordination numbers. Between like materials the Tauc gap did no better than predicting no change. There were too few cases to judge dielectric constant κ. No formation energy or thermal conductivity was compared. The check didn't have our DFT code's relaxation, spectra and levels, so the errors with those are untested.", "properties": {"density": {"bar": "met", "least_change_taken_as_resolved": "10%"}, "Young's modulus": {"bar": "missed, with an error in a change of 20%, against a bar of 13% and 44% for predicting no change", "least_change_taken_as_resolved": "22%"}, "refractive index": {"bar": "missed, with an error in a change of 11%, against a bar of 3.5% and 22% for predicting no change", "least_change_taken_as_resolved": "13%"}, "mean bond length": {"bar": "missed, with an error in a change of 2.7% among films, against a bar of 2% and 22% for predicting no change", "least_change_taken_as_resolved": "4%"}, "mean coordination number": {"bar": "missed, with an error in a change of 13% (15% among films), against a bar of 10% and 69% for predicting no change", "least_change_taken_as_resolved": "17%"}}, "failed": {"Tauc gap, between like materials": "an error in a change of 29%, against a bar of 9% and 24% for predicting no change"}}, "atoms_in_the_cell": {"Ge": 37, "Se": 8, "Te": 55}, "density_g_per_cm3": 5.488, "youngs_modulus_gpa": null, "mean_coordination": 2.82, "mean_bond_length_angstrom": 2.688, "formation_energy_ev_per_atom": 0.031, "refractive_index": 4.572, "tauc_gap_ev": 0.386, "bulk_modulus_gpa": null, "shear_modulus_gpa": null, "hse06_gap_between_levels_at_gamma_ev": null, "failures": ["It gave no response to a field. As VASP had left it, its gap in r²SCAN is under 0.25 eV, which is too narrow for a finite field."], "structure_from_the_learned_potential": {"cubic_cell_side_angstrom": 14.623, "positions_angstrom": {"Ge": [[7.518, 8.959, 10.298], [14.426, 12.85, 13.28], [7.45, 7.811, 6.818], [6.784, 12.526, 11.172], [6.549, 1.598, 0.903], [0.409, 7.389, 4.931], [2.154, 3.353, 11.74], [13.241, 1.049, 1.166], [7.136, 12.465, 0.343], [2.579, 12.41, 5.211], [3.282, 11.009, 11.349], [1.139, 10.524, 8.106], [14.533, 9.242, 11.878], [12.87, 6.305, 0.519], [12.21, 13.922, 7.626], [1.993, 4.954, 3.018], [13.695, 1.953, 10.428], [9.394, 5.067, 4.763], [9.265, 4.825, 0.687], [5.773, 11.036, 7.147], [6.401, 8.529, 0.243], [0.759, 4.106, 13.704], [11.791, 11.415, 9.992], [8.315, 5.272, 9.647], [5.698, 2.356, 8.837], [13.551, 9.156, 7.9], [12.862, 9.722, 3.398], [11.202, 8.74, 5.07], [1.148, 14.445, 8.396], [9.053, 2.225, 7.327], [4.649, 5.762, 11.086], [2.891, 8.55, 1.299], [11.449, 12.233, 0.756], [3.933, 14.401, 5.835], [4.756, 13.373, 2.158], [4.827, 5.194, 0.8], [11.75, 2.421, 4.95]], "Se": [[5.536, 10.629, 12.086], [2.935, 1.251, 7.388], [14.41, 5.833, 3.226], [2.379, 12.291, 13.187], [0.542, 14.571, 0.3], [3.789, 6.539, 2.736], [13.122, 7.267, 6.397], [0.563, 9.553, 3.994]], "Te": [[10.26, 0.264, 5.987], [0.509, 6.692, 13.717], [11.92, 0.789, 11.926], [8.381, 1.995, 9.807], [10.41, 4.508, 11.415], [6.921, 5.64, 5.412], [14.385, 11.681, 10.298], [1.615, 4.807, 9.672], [8.314, 9.763, 13.554], [10.991, 9.447, 11.566], [3.495, 10.076, 5.725], [10.461, 4.429, 7.11], [9.596, 2.933, 3.287], [7.975, 2.931, 13.781], [5.303, 5.018, 8.542], [2.504, 6.627, 6.307], [0.489, 10.5, 14.606], [13.919, 1.585, 3.593], [12.963, 3.132, 14.111], [7.702, 14.372, 2.326], [13.505, 4.561, 10.503], [12.473, 12.299, 3.274], [10.62, 6.523, 13.346], [1.354, 0.939, 11.24], [9.659, 11.327, 4.503], [10.671, 6.801, 3.324], [6.401, 13.956, 6.462], [12.669, 9.118, 0.806], [5.659, 3.206, 2.782], [4.965, 14.299, 10.56], [9.362, 7.699, 8.555], [3.652, 1.001, 3.444], [2.193, 3.223, 1.097], [10.652, 13.819, 9.951], [5.451, 8.549, 8.402], [10.742, 0.249, 1.011], [6.666, 2.244, 6.178], [7.291, 9.774, 5.06], [9.151, 10.835, 1.55], [4.605, 0.171, 14.469], [5.126, 10.067, 1.921], [3.549, 12.398, 9.115], [7.227, 6.46, 1.638], [11.455, 10.712, 7.5], [2.259, 8.741, 10.592], [13.639, 1.627, 7.841], [4.233, 7.715, 13.663], [4.659, 3.332, 12.319], [12.813, 7.802, 10.064], [8.411, 13.66, 12.858], [0.279, 12.614, 6.392], [8.08, 11.602, 9.12], [7.14, 6.406, 11.823], [1.943, 13.045, 2.781], [2.426, 3.995, 5.42]]}}, "structure_relaxed_by_dft": {"cubic_cell_side_angstrom": 14.624, "positions_angstrom": {"Ge": [[7.356, 8.996, 10.311], [14.535, 12.85, 13.253], [7.569, 7.773, 6.965], [6.906, 12.499, 11.33], [6.512, 1.526, 0.997], [0.395, 7.501, 4.862], [2.157, 3.44, 11.679], [13.236, 1.154, 1.084], [7.156, 12.528, 0.448], [2.661, 12.416, 5.185], [3.331, 11.043, 11.452], [1.198, 10.58, 8.178], [14.518, 9.365, 11.838], [12.798, 6.42, 0.552], [12.288, 13.888, 7.485], [1.907, 5.031, 2.956], [13.752, 1.879, 10.487], [9.324, 5.179, 4.75], [9.291, 4.696, 0.663], [5.773, 10.813, 6.987], [6.569, 8.408, 0.263], [0.682, 4.235, 13.571], [11.685, 11.3, 10.137], [8.128, 5.399, 9.525], [5.433, 2.233, 8.701], [13.625, 9.206, 7.869], [12.815, 9.804, 3.422], [11.145, 8.811, 5.117], [1.312, 14.445, 8.543], [9.13, 2.302, 7.368], [4.526, 5.878, 11.102], [3.056, 8.559, 1.415], [11.447, 12.248, 0.714], [4.029, 14.406, 5.789], [4.616, 13.44, 2.276], [4.762, 5.106, 0.788], [11.727, 2.645, 4.819]], "Se": [[5.585, 10.631, 12.235], [3.125, 1.286, 7.425], [14.366, 6.033, 3.083], [2.458, 12.3, 13.311], [0.535, 14.62, 0.331], [3.83, 6.483, 2.784], [13.136, 7.332, 6.352], [0.532, 9.692, 3.978]], "Te": [[10.35, 0.433, 5.869], [0.461, 6.806, 13.767], [11.909, 0.653, 11.862], [8.406, 1.887, 9.85], [9.856, 4.015, 11.093], [6.845, 5.59, 5.59], [14.391, 11.775, 10.221], [1.553, 4.695, 9.447], [8.517, 9.719, 13.498], [10.925, 8.812, 11.738], [3.598, 10.052, 5.513], [10.452, 4.565, 7.111], [9.526, 3.042, 3.196], [7.934, 2.827, 13.865], [4.575, 4.797, 8.524], [2.514, 6.72, 6.193], [0.499, 10.529, 0.055], [13.872, 1.698, 3.541], [12.928, 3.123, 13.949], [7.662, 14.328, 2.456], [13.504, 4.469, 10.539], [12.41, 12.399, 3.267], [10.685, 6.309, 13.24], [1.474, 0.955, 11.334], [9.681, 11.46, 4.481], [10.605, 6.928, 3.312], [6.554, 14.042, 6.191], [12.625, 9.22, 0.806], [5.548, 3.148, 2.838], [5.122, 14.265, 10.61], [9.425, 7.782, 8.835], [3.463, 1.018, 3.445], [2.119, 3.337, 0.995], [10.723, 13.811, 9.74], [5.428, 8.447, 8.414], [10.78, 0.302, 0.947], [6.722, 2.359, 6.174], [7.458, 9.574, 5.027], [9.165, 10.825, 1.565], [4.625, 0.096, 14.502], [5.337, 9.969, 1.981], [3.686, 12.35, 9.184], [7.245, 6.26, 1.672], [11.491, 10.712, 7.554], [2.3, 8.771, 10.753], [13.777, 1.55, 7.89], [4.288, 7.658, 13.753], [4.656, 3.458, 12.333], [13.094, 7.743, 9.994], [8.59, 13.607, 12.961], [0.424, 12.661, 6.488], [8.129, 11.468, 9.275], [7.072, 6.505, 11.779], [1.815, 13.056, 2.797], [2.118, 4.097, 5.397]]}}, "structure_as_vasp_had_left_it": {"cubic_cell_side_angstrom": 14.626, "positions_angstrom": {"Ge": [[7.424, 9.001, 10.32], [14.516, 12.911, 13.23], [7.505, 7.764, 6.979], [6.878, 12.531, 11.288], [6.523, 1.546, 0.939], [0.399, 7.456, 4.888], [2.181, 3.409, 11.681], [13.226, 1.15, 1.083], [7.144, 12.518, 0.428], [2.639, 12.382, 5.171], [3.333, 11.047, 11.436], [1.221, 10.58, 8.153], [14.524, 9.328, 11.861], [12.884, 6.382, 0.608], [12.255, 13.862, 7.554], [1.894, 4.993, 2.963], [13.74, 1.881, 10.465], [9.349, 5.2, 4.719], [9.273, 4.744, 0.7], [5.736, 10.864, 7.133], [6.493, 8.429, 0.335], [0.711, 4.208, 13.579], [11.727, 11.337, 10.063], [8.335, 5.359, 9.678], [5.677, 2.186, 8.73], [13.638, 9.191, 7.866], [12.833, 9.786, 3.426], [11.136, 8.821, 5.108], [1.277, 14.465, 8.475], [9.148, 2.288, 7.371], [4.551, 5.852, 11.026], [2.98, 8.554, 1.391], [11.429, 12.2, 0.707], [3.987, 14.391, 5.759], [4.65, 13.432, 2.25], [4.731, 5.128, 0.774], [11.712, 2.575, 4.85]], "Se": [[5.585, 10.666, 12.236], [3.104, 1.237, 7.406], [14.333, 5.968, 3.115], [2.429, 12.287, 13.311], [0.542, 0.021, 0.327], [3.784, 6.484, 2.783], [13.146, 7.296, 6.382], [0.554, 9.643, 3.976]], "Te": [[10.331, 0.364, 5.908], [0.501, 6.786, 13.772], [11.913, 0.681, 11.892], [8.437, 1.952, 9.82], [10.16, 4.358, 11.454], [6.862, 5.53, 5.616], [14.382, 11.753, 10.247], [1.571, 4.671, 9.462], [8.44, 9.696, 13.556], [10.951, 9.102, 11.638], [3.522, 10.019, 5.664], [10.501, 4.551, 7.064], [9.557, 3.036, 3.201], [7.988, 2.865, 13.833], [4.828, 4.769, 8.493], [2.531, 6.663, 6.217], [0.484, 10.541, 14.621], [13.865, 1.657, 3.552], [12.929, 3.152, 13.966], [7.685, 14.356, 2.411], [13.523, 4.493, 10.444], [12.4, 12.377, 3.259], [10.588, 6.483, 13.297], [1.465, 0.937, 11.29], [9.679, 11.426, 4.502], [10.561, 7.0, 3.258], [6.515, 13.988, 6.083], [12.624, 9.179, 0.813], [5.523, 3.126, 2.811], [5.06, 14.308, 10.642], [9.436, 7.82, 8.742], [3.454, 0.995, 3.404], [2.114, 3.298, 1.001], [10.636, 13.801, 9.818], [5.405, 8.448, 8.488], [10.77, 0.263, 0.927], [6.774, 2.321, 6.11], [7.397, 9.613, 5.085], [9.129, 10.807, 1.568], [4.642, 0.073, 14.464], [5.235, 10.016, 2.009], [3.647, 12.392, 9.177], [7.18, 6.264, 1.73], [11.496, 10.711, 7.508], [2.308, 8.77, 10.727], [13.715, 1.563, 7.863], [4.271, 7.665, 13.748], [4.684, 3.434, 12.317], [12.992, 7.762, 9.992], [8.603, 13.567, 12.933], [0.386, 12.664, 6.457], [8.078, 11.57, 9.18], [7.06, 6.522, 11.799], [1.858, 12.972, 2.753], [2.135, 4.039, 5.4]]}}, "notes_on_the_results": {"why_null": "Values of hse06_gap_between_levels_at_gamma_ev that aren't known to be sound are left out. Values of youngs_modulus_gpa, bulk_modulus_gpa and shear_modulus_gpa that aren't known to be sound are left out."}, "run_times": ["melt and quench on a learned NEP in LAMMPS, and an anneal on PET-MAD-S 1.6, 6 runs (100 atoms): 1,004 to 1,510 s each on 4 vCPUs (AMD EPYC).", "r²SCAN+rVV10 relaxation in our DFT code, 6 runs (100 atoms): 91 to 365 s each on 8 vCPUs (AMD EPYC, Intel Xeon).", "r²SCAN optical spectrum and HSE06 levels in our DFT code, 6 runs (100 atoms): 118 to 296 s each on 16 vCPUs (AMD EPYC, Intel Xeon)."]}